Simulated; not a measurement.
{"formula": "NH4NaSO4·2H2O", "space_group": "P2_12_12_1", "property": "effective masses", "method": {"name": "r²SCAN+rVV10 without spin–orbit coupling or phonons, as the bare bands' conductivity masses, averaged over each edge's carriers at 300 K", "program": "The DFT code and BoltzTraP2 26.3.1", "known_error": "We have no test on bands as narrow as its holes', whose masses depend strongly on the functional, and whose real carriers often hop as small polarons, while in our tests the electrons' masses of 12 semiconductors were 8% off HSE06's."}, "notes": ["A carrier's mass is the harmonic mean over directions.", "The distance to the next band is the least at one k-point, among the states within 0.1 eV of the edge.", "A density-of-states mass gives the effective density of states at 300 K, and can lie under the conductivity mass where a band isn't parabolic.", "Coordinates of k are in the reciprocal axes of the conventional cell.", "The remaining notes are on the crystal's structure and ground state.", "The gap in r²SCAN+rVV10 is typically 20 to 30% too narrow, by our tests."], "structure": {"cell": {"a": 6.193, "b": 8.011, "c": 12.637}, "sites": [["Na", "4a", 0.0813, 0.2315, 0.4873], ["N", "4a", 0.1361, 0.1451, 0.1568], ["H", "4a", 0.0011, 0.2203, 0.1582], ["H", "4a", 0.1268, 0.6001, 0.824], ["H", "4a", 0.1601, 0.4724, 0.9133], ["H", "4a", 0.1407, 0.0665, 0.2215], ["H", "4a", 0.2065, 0.7676, 0.1981], ["H", "4a", 0.2675, 0.5934, 0.1527], ["H", "4a", 0.1385, 0.0769, 0.0876], ["H", "4a", 0.2661, 0.2253, 0.1578], ["S", "4a", 0.1235, 0.1071, 0.884], ["O", "4a", 0.0731, 0.5828, 0.6828], ["O", "4a", 0.1087, 0.2668, 0.9403], ["O", "4a", 0.1406, 0.9677, 0.9607], ["O", "4a", 0.1718, 0.592, 0.8977], ["O", "4a", 0.1833, 0.8939, 0.3133], ["O", "4a", 0.1955, 0.6985, 0.1347]], "relaxed_in": "r²SCAN+rVV10", "starting_structure": "a measured one from the Crystallography Open Database"}, "values": {"electron_mass_mₑ": 0.55, "electron_masses_by_direction_mₑ": {"along a": 0.54, "along b": 0.55, "along c": 0.56}, "electron_density_of_states_mass_mₑ": 0.55, "effective_density_of_conduction_states_at_300_K_per_cm3": 1e+19, "conduction_bottom_at": "Γ", "distance_to_the_next_conduction_band_eV": 0.75, "hole_mass_mₑ": 26, "hole_masses_by_direction_mₑ": {"along a": 22, "along b": 24, "along c": 37}, "hole_density_of_states_mass_mₑ": 16, "effective_density_of_valence_states_at_300_K_per_cm3": 1.6e+21, "valence_top_at": "near k = (0.28, 0, 0)", "distance_to_the_next_valence_band_eV": 0.0}, "ground_state": {"method": "r²SCAN+rVV10", "program": "dft", "energy_above_hull_meV_per_atom": 1, "magnetic_order": "none"}, "notes_on_the_results": {"notes": ["The remaining notes are on the crystal's structure and ground state.", "Its volume ends 5% smaller than in the measured structure from which it began. The calculation leaves out thermal and zero-point expansion."]}, "run_times": {"this_property": ["r²SCAN+rVV10 single point with band energies, 7 runs (68 atoms, 18 k-points): from 12 s (bands at 1 k-point) to 3.4 min (bands at 320 k-points) on 16 vCPUs (AMD EPYC), summing to 8.8 min.", "BoltzTraP2, band interpolation and Boltzmann transport (68 atoms, 14 bands, 200 irreducible k-points): 12 s on 4 vCPUs (AMD EPYC).", "Together these used 2.4 vCPU-hours."]}}